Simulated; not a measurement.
{"material": "amorphous Ge₇₃Ga₁₈Ta₉ oxide", "nominal_atomic_percent": {"Ga": 6.09, "Ge": 24.7, "O": 66.16, "Ta": 3.05}, "how_its_cells_were_made": "The learned potential PET-MAD-S 1.6 cooled 6 melts of about 100 atoms (starting temperature 3200 to 3600 K) at 71 to 79 K/ps, with its pressure corrected to DFT's, to 45% of their starting temperature, and then to 300 K in a few ps. VASP, in r²SCAN+rVV10 without spin, then relaxed each glass's atoms and volume at 0 K. Springs kept the hot anions from pairing. So fast a quench leaves more disorder than a real glass has, and the composition may really crystallise or unmix.", "cell": "Number 1 of 6. One cell's values scatter about the glass's.", "atoms_in_the_cell": {"Ga": 7, "Ge": 25, "O": 68, "Ta": 3}, "structure": {"method": "A learned potential's quench, last relaxed in r²SCAN+rVV10 by our DFT code.", "cubic_cell_side_angstrom": 11.586, "positions_angstrom": {"Ga": [[11.49, 11.07, 7.05], [0.19, 8.03, 7.86], [11.5, 4.18, 0.52], [5.08, 11.24, 7.53], [3.58, 1.63, 0.85], [0.17, 0.93, 1.12], [9.21, 2.98, 1.67]], "Ge": [[10.81, 11.11, 3.94], [7.39, 7.49, 9.26], [9.49, 7.93, 3.97], [4.51, 4.81, 4.83], [4.01, 11.37, 4.79], [2.55, 9.55, 7.04], [3.3, 6.95, 3.05], [4.55, 4.41, 1.73], [8.91, 2.14, 4.51], [0.27, 6.84, 2.22], [9.02, 5.16, 10.74], [0.1, 5.42, 8.88], [11.43, 8.66, 11.06], [4.55, 9.2, 9.64], [4.63, 9.55, 2.34], [2.54, 10.42, 0.15], [3.41, 6.28, 9.42], [9.39, 10.87, 11.54], [6.4, 2.27, 0.62], [8.93, 8.99, 6.8], [7.63, 9.62, 2.32], [5.8, 5.34, 7.44], [7.73, 3.12, 8.43], [7.42, 11.4, 5.11], [6.96, 0.52, 9.77]], "O": [[1.05, 3.3, 10.97], [3.31, 7.93, 9.94], [3.98, 5.0, 10.49], [3.8, 0.88, 7.61], [5.96, 8.2, 9.96], [1.47, 10.62, 7.87], [7.68, 1.36, 8.42], [3.83, 10.54, 10.53], [0.19, 11.41, 5.31], [9.24, 0.42, 4.03], [9.49, 4.6, 0.76], [7.84, 11.09, 10.82], [8.96, 10.46, 1.62], [1.09, 2.22, 6.52], [4.18, 9.56, 7.88], [3.1, 10.04, 5.46], [1.71, 7.61, 2.86], [4.03, 6.09, 1.68], [5.0, 3.98, 3.38], [6.02, 3.99, 0.84], [7.45, 1.56, 5.34], [8.27, 8.68, 8.37], [3.82, 3.78, 6.03], [1.8, 5.52, 9.37], [5.61, 11.24, 5.75], [8.56, 3.31, 3.32], [0.77, 5.32, 1.61], [10.59, 0.88, 7.82], [10.27, 9.46, 4.15], [3.24, 5.94, 4.46], [3.21, 3.43, 1.15], [1.83, 8.0, 7.06], [0.11, 11.37, 2.51], [5.87, 5.51, 5.7], [5.98, 10.85, 9.02], [7.16, 6.21, 8.1], [3.27, 9.31, 1.27], [2.77, 3.2, 8.42], [3.54, 1.88, 10.61], [11.05, 2.62, 1.53], [10.63, 9.37, 7.22], [8.28, 6.73, 10.59], [9.05, 3.38, 7.34], [0.31, 7.75, 9.68], [11.04, 6.38, 7.6], [5.23, 1.29, 1.47], [11.55, 3.77, 8.36], [4.28, 11.07, 3.12], [6.18, 1.88, 10.5], [6.14, 3.69, 7.92], [11.14, 7.83, 0.97], [2.12, 0.45, 0.85], [3.35, 1.33, 5.0], [0.97, 9.98, 11.25], [8.25, 10.55, 6.39], [10.56, 0.53, 11.4], [10.64, 6.71, 3.5], [9.91, 9.42, 10.71], [8.17, 8.02, 2.82], [4.32, 6.15, 7.94], [6.12, 9.5, 1.42], [8.19, 3.84, 9.98], [8.83, 7.72, 5.61], [10.77, 5.3, 10.41], [7.0, 10.41, 3.76], [8.04, 1.84, 0.94], [4.47, 8.21, 3.43], [10.4, 2.61, 5.26]], "Ta": [[2.76, 3.49, 10.25], [10.83, 2.56, 7.12], [2.93, 2.28, 6.72]]}}, "density": {"method": "The volume that VASP's r²SCAN+rVV10 gave after the learned potential's quench.", "known_error": "It was 4% from the measured density (root mean square) in 45 oxide glasses and dense films.", "g_per_cm3": 4.2}, "thermal_conductivity": {"method": "Calculated by the harmonic theory of Allen and Feldman, in r²SCAN+rVV10 without spin, by our plane-wave PAW DFT code. That relaxed the cell's atoms again at its volume, to 0.003 eV/Å, and found its force constants by perturbation theory, at 500 eV and Γ. They were interpolated to 4×4×4 wavevectors, with the long-ranged forces of the Born charges. A mode's diffusivity sums its couplings to the others by the heat flux, and we gave that sum's delta function a Gaussian's standard deviation of 1 meV, which is four spacings of the lower half of the modes. The modes have Bose–Einstein statistics, and the structure is frozen at every temperature. Anharmonicity, the long free paths of sound waves, any electrons' heat and a film's interfaces are left out.", "known_error": "It usually reads low, and it failed its check on films. For about 55 bulk oxide glasses at room temperature, it gave a median 0.8 of the measured value, and 0.65 to 1.1 for eight in ten. About a quarter of those were measured as diffusivities, which we multiplied by our own heat capacities. For 19 oxide and nitride films the median was 0.8 too, but that range was 0.5 to 1.6, and it predicted the changes between one laboratory's films no better than assuming none. In–Zn and In–Ga–Zn oxides read 0.45 to 0.75, and no oxide of Hf or Zr could be checked. Other temperatures are nearly unchecked, and the cold values can be much lower still, as Si₃N₄'s was at 100 K.", "at_300_k_w_per_m_k": 0.559, "along_x_y_and_z_at_300_k_w_per_m_k": [0.641, 0.534, 0.503], "by_temperature_w_per_m_k": {"100 K": 0.352, "150 K": 0.441, "200 K": 0.495, "250 K": 0.532, "300 K": 0.559, "400 K": 0.596, "500 K": 0.618, "600 K": 0.632}}, "dielectric_response": {"method": "Perturbation theory in r²SCAN+rVV10 by our DFT code, on a shifted 2×2×2 mesh, with the ions' part from the harmonic modes at Γ. One soft mode can dominate that part in a cell.", "known_error": "These weren't themselves checked against measurements. In 356 oxide cells both constants were a median 2% above those of a method in VASP, whose static constant erred by about 25% against measured oxides. That one was 1.6 to 1.8 times too high for five of nine films with much La or Zr, and only 0.4 to 0.6 of the four highest measured constants, those of Nb₂O₅, SrTa₂O₆, LaLuO₃ and a bismuth borate.", "electronic_dielectric_constant": 2.88, "static_dielectric_constant": 8.22, "mean_born_charges_e": {"Ga": 2.81, "Ge": 3.38, "O": -1.76, "Ta": 5.2}}, "run_times": ["r²SCAN+rVV10 relaxation, perturbation theory with a field and Allen–Feldman sums in our DFT code (103 atoms): 835 s on 16 vCPUs (AMD EPYC)."]}